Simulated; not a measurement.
{"series": "Selective deposition: iPrOH [isopropanol] on each surface", "what_changes": "the surface", "about": "These values are gathered from the members' own records, and the series may have further members that aren't given here. A pair of members is compared in the methods that have both. The methods disagree on it if two put it in opposite orders, each by more than any stated margin, and it's otherwise too close to tell if one is within that margin. Signs are counted likewise. A percentage is null where the mean size is within the margin. Agreement between methods doesn't show that they're right.", "quantities": [{"quantity": "the whole molecule's adsorption energy, in eV", "methods_and_checks": ["Plane-wave PAW DFT on slabs in the DFT code. Learned potentials proposed the structures, r²SCAN+rVV10 converged them, and any other method is a single point on those. Energies have no zero-point terms. The fastest of the searched reactions is taken for each member, by transition-state theory at 250 °C and 10 Pa, so its sort can change along the series. No rate can exceed the gas's collisions with a site. A star marks what is bound to the surface, and an amorphous face is one small patch, whose sites may not be typical. A product can fall back until its by-product leaves, or until a further step uses it up, which is assumed to take a second. An H atom that splits off an arriving molecule on a metal is assumed not to return. This method's transition states missed our check against measurements: r²SCAN+rVV10 put 18 of 19, mostly of small molecules on silicon and metals, lower against the gas than experiments do, and was off by 0.38 eV on average (76% of their mean size, or 3.7 decades in a rate at 250 °C), and rev-vdW-DF2 by 0.30 eV (59%). A second check judged r²SCAN+rVV10's mean errors by pass marks that we fixed beforehand. Its measurements are mostly of small molecules, and its desorptions mostly of weakly bound ones, near 200 K. The 55 free-energy barriers to desorption from metals were 22% off, mostly too high, which passes, but is no better than guessing one value for all (rev-vdW-DF2 was 30% off, mostly too low, and misses). Without Au and Ag r²SCAN+rVV10's error is 32%, which would miss. The 31 on bare oxides and graphite were 18% off, which passes (rev-vdW-DF2 was 29% off, and misses). The 20 prefactors of desorption were 1.5 decades off, mostly too high, which only just passes, but is no better than guessing one value for all. The 16 free-energy barriers to a first reaction on metals were 26% off, mostly too low, which misses (rev-vdW-DF2 was 26% off, mostly too low, and misses). The 14 free-energy barriers to a layer's decomposition on metals were 51% off, mostly too high, which misses, and is no better than guessing one value for all (rev-vdW-DF2 was 50% off, and misses). The worst was four times too high, in a perfect layer that left its fragments no free site, and 3 more layers gave no value. The 10 chances that a precursor reacts at a collision were 4.2 decades off, too high in 8, which misses, and is no better than guessing one value for all (rev-vdW-DF2 was 4.0 decades off, too high in 8, and misses). About half of those references are our estimates from the dose that saturates a face, whereas the calculation is for its best site. The 12 chances that H₂ or CH₄ reacts at a collision with a metal were 1.6 decades off, too high in 12, which passes (rev-vdW-DF2 was 1.0 decades off, too high in 10, and passes). The 43 full layers' densities were 27% off, which misses. On metals the outcome was right for 42 of 43 molecules that react on heating, and 18 of 27 that leave whole, which misses. Another 5 of its slowest cases hadn't ended. No rate was checked for a precursor of Mo, Ru or Hf, on a native oxide, or for any precursor on a layer. These are calculated steps on ideal slabs, and no forecast of whether or where a film grows, even where the methods agree. A rule that we built on such steps called 22 of 50 published cases of selective deposition rightly (44%), where always saying “no selectivity” gets 25."], "members": [{"member": "amorphous Al₂O₃ with 7.2 OH per nm²", "r²SCAN+rVV10": -1.24, "rev-vdW-DF2": -1.11, "optB88-vdW": -1.26, "ωB97M-V": -1.26}, {"member": "amorphous HfO₂ with 6.7 OH per nm²", "r²SCAN+rVV10": -1.25, "rev-vdW-DF2": -1.05, "optB88-vdW": -1.25, "HSE06-D3(BJ)": -1.26, "ωB97M-V": -1.31}, {"member": "amorphous SiO₂ with 4.1 OH per nm²", "r²SCAN+rVV10": -1.09, "rev-vdW-DF2": -1.05, "optB88-vdW": -1.22, "HSE06-D3(BJ)": -1.11, "ωB97M-V": -1.06}, {"member": "amorphous Si₃N₄ with 4.3 NH₂ and 4.3 NH per nm²", "r²SCAN+rVV10": -0.91, "rev-vdW-DF2": -0.84, "optB88-vdW": -0.95, "HSE06-D3(BJ)": -0.92, "ωB97M-V": -0.89}, {"member": "bare Cu(111)", "r²SCAN+rVV10": -0.71, "rev-vdW-DF2": -0.52, "optB88-vdW": -0.6}, {"member": "bare Mo(110)", "r²SCAN+rVV10": -1.21, "rev-vdW-DF2": -1.03, "optB88-vdW": -1.08}, {"member": "bare Ru(0001)", "r²SCAN+rVV10": -1.09, "rev-vdW-DF2": -0.89, "optB88-vdW": -0.94}, {"member": "bare TiN(100)", "r²SCAN+rVV10": -0.95, "rev-vdW-DF2": -0.82, "optB88-vdW": -0.92}, {"member": "bare W(110)", "r²SCAN+rVV10": -1.22, "rev-vdW-DF2": -1.04, "optB88-vdW": -1.09}, {"member": "methylated amorphous SiO₂ (a model of SiOCH), with 2.8 Si–CH₃ and 1.4 OH per nm²", "r²SCAN+rVV10": -0.84, "rev-vdW-DF2": -0.79, "optB88-vdW": -0.96, "HSE06-D3(BJ)": -0.85, "ωB97M-V": -0.85}]}, {"quantity": "the energy of the fastest reaction's top, from the reactants, in eV", "methods_and_checks": ["Plane-wave PAW DFT on slabs in the DFT code. Learned potentials proposed the structures, r²SCAN+rVV10 converged them, and any other method is a single point on those. Energies have no zero-point terms. The fastest of the searched reactions is taken for each member, by transition-state theory at 250 °C and 10 Pa, so its sort can change along the series. No rate can exceed the gas's collisions with a site. A star marks what is bound to the surface, and an amorphous face is one small patch, whose sites may not be typical. A product can fall back until its by-product leaves, or until a further step uses it up, which is assumed to take a second. An H atom that splits off an arriving molecule on a metal is assumed not to return. This method's transition states missed our check against measurements: r²SCAN+rVV10 put 18 of 19, mostly of small molecules on silicon and metals, lower against the gas than experiments do, and was off by 0.38 eV on average (76% of their mean size, or 3.7 decades in a rate at 250 °C), and rev-vdW-DF2 by 0.30 eV (59%). A second check judged r²SCAN+rVV10's mean errors by pass marks that we fixed beforehand. Its measurements are mostly of small molecules, and its desorptions mostly of weakly bound ones, near 200 K. The 55 free-energy barriers to desorption from metals were 22% off, mostly too high, which passes, but is no better than guessing one value for all (rev-vdW-DF2 was 30% off, mostly too low, and misses). Without Au and Ag r²SCAN+rVV10's error is 32%, which would miss. The 31 on bare oxides and graphite were 18% off, which passes (rev-vdW-DF2 was 29% off, and misses). The 20 prefactors of desorption were 1.5 decades off, mostly too high, which only just passes, but is no better than guessing one value for all. The 16 free-energy barriers to a first reaction on metals were 26% off, mostly too low, which misses (rev-vdW-DF2 was 26% off, mostly too low, and misses). The 14 free-energy barriers to a layer's decomposition on metals were 51% off, mostly too high, which misses, and is no better than guessing one value for all (rev-vdW-DF2 was 50% off, and misses). The worst was four times too high, in a perfect layer that left its fragments no free site, and 3 more layers gave no value. The 10 chances that a precursor reacts at a collision were 4.2 decades off, too high in 8, which misses, and is no better than guessing one value for all (rev-vdW-DF2 was 4.0 decades off, too high in 8, and misses). About half of those references are our estimates from the dose that saturates a face, whereas the calculation is for its best site. The 12 chances that H₂ or CH₄ reacts at a collision with a metal were 1.6 decades off, too high in 12, which passes (rev-vdW-DF2 was 1.0 decades off, too high in 10, and passes). The 43 full layers' densities were 27% off, which misses. On metals the outcome was right for 42 of 43 molecules that react on heating, and 18 of 27 that leave whole, which misses. Another 5 of its slowest cases hadn't ended. No rate was checked for a precursor of Mo, Ru or Hf, on a native oxide, or for any precursor on a layer. These are calculated steps on ideal slabs, and no forecast of whether or where a film grows, even where the methods agree. A rule that we built on such steps called 22 of 50 published cases of selective deposition rightly (44%), where always saying “no selectivity” gets 25."], "members": [{"member": "amorphous Al₂O₃ with 7.2 OH per nm²", "note": "OH* + iPrOH → OiPr* + H₂O. Another reaction is quicker, but mostly turns back (iPrOH → OiPr* + H*, by O–H scission).", "r²SCAN+rVV10": -0.24, "rev-vdW-DF2": -0.14, "optB88-vdW": -0.29, "HSE06-D3(BJ)": -0.17, "ωB97M-V": -0.16}, {"member": "amorphous HfO₂ with 6.7 OH per nm²", "note": "OH* + iPrOH → OiPr* + H₂O. In r²SCAN+rVV10 its products lie 0.59 eV above that top, which can matter more to its rate.", "r²SCAN+rVV10": -0.69, "rev-vdW-DF2": -0.55, "optB88-vdW": -0.68, "HSE06-D3(BJ)": -0.64, "ωB97M-V": -0.6}, {"member": "amorphous SiO₂ with 4.1 OH per nm²", "note": "OH* + iPrOH → OiPr* + H₂O. Another reaction is quicker, but mostly turns back (iPrOH → OiPr* + H*, by O–H scission, opening one of the face's Si–O bonds).", "r²SCAN+rVV10": 0.35, "rev-vdW-DF2": 0.39, "optB88-vdW": 0.32, "HSE06-D3(BJ)": 0.52, "ωB97M-V": 0.53}, {"member": "amorphous Si₃N₄ with 4.3 NH₂ and 4.3 NH per nm²", "note": "iPrOH → OiPr* + H*, by O–H scission, opening one of the face's Si–N bonds.", "r²SCAN+rVV10": 0.41, "rev-vdW-DF2": 0.42, "optB88-vdW": 0.33, "HSE06-D3(BJ)": 0.48, "ωB97M-V": 0.49}, {"member": "bare Cu(111)", "note": "iPrOH → OiPr* + H*, by O–H scission.", "r²SCAN+rVV10": 0.34, "rev-vdW-DF2": 0.59, "optB88-vdW": 0.55}, {"member": "bare Mo(110)", "note": "iPrOH → OiPr* + H*, by O–H scission.", "r²SCAN+rVV10": -0.91, "rev-vdW-DF2": -0.75, "optB88-vdW": -0.77}, {"member": "bare Ru(0001)", "note": "iPrOH → OiPr* + H*, by O–H scission.", "r²SCAN+rVV10": -0.34, "rev-vdW-DF2": -0.19, "optB88-vdW": -0.18}, {"member": "bare TiN(100)", "note": "iPrOH → OiPr* + H*, by O–H scission, with the H going to the face's N.", "r²SCAN+rVV10": -0.59, "rev-vdW-DF2": -0.44, "optB88-vdW": -0.51}, {"member": "bare W(110)", "note": "iPrOH → OiPr* + H*, by O–H scission.", "r²SCAN+rVV10": -0.94, "rev-vdW-DF2": -0.74, "optB88-vdW": -0.74}, {"member": "methylated amorphous SiO₂ (a model of SiOCH), with 2.8 Si–CH₃ and 1.4 OH per nm²", "note": "OH* + iPrOH → OiPr* + H₂O.", "r²SCAN+rVV10": 0.49, "rev-vdW-DF2": 0.54, "optB88-vdW": 0.39, "HSE06-D3(BJ)": 0.58, "ωB97M-V": 0.55}], "agreement": {"margin": 0.03, "all methods": {"on_each_member's_sign": {"agree": 10, "disagree": 0}, "on_each_pair's_order": {"agree": 38, "disagree": 4, "too_close_to_tell": 3}}, "rev-vdW-DF2 against r²SCAN+rVV10": {"on_each_member's_sign": {"agree": 10, "disagree": 0}, "on_each_pair's_order": {"agree": 40, "disagree": 2, "too_close_to_tell": 3}, "mean_difference": 0.125, "mean_absolute_difference_as_percent_of_the_mean_size": 23.6, "mean_absolute_difference_in_changes_between_members_as_percent_of_their_mean_size": 13.2}, "optB88-vdW against r²SCAN+rVV10": {"on_each_member's_sign": {"agree": 10, "disagree": 0}, "on_each_pair's_order": {"agree": 39, "disagree": 3, "too_close_to_tell": 3}, "mean_difference": 0.054, "mean_absolute_difference_as_percent_of_the_mean_size": 20.0, "mean_absolute_difference_in_changes_between_members_as_percent_of_their_mean_size": 21.1}, "HSE06-D3(BJ) against r²SCAN+rVV10": {"on_each_member's_sign": {"agree": 5, "disagree": 0}, "on_each_pair's_order": {"agree": 9, "disagree": 1}, "mean_difference": 0.09, "mean_absolute_difference_as_percent_of_the_mean_size": 20.6, "mean_absolute_difference_in_changes_between_members_as_percent_of_their_mean_size": 8.6}, "ωB97M-V against r²SCAN+rVV10": {"on_each_member's_sign": {"agree": 5, "disagree": 0}, "on_each_pair's_order": {"agree": 8, "disagree": 1, "too_close_to_tell": 1}, "mean_difference": 0.098, "mean_absolute_difference_as_percent_of_the_mean_size": 22.5, "mean_absolute_difference_in_changes_between_members_as_percent_of_their_mean_size": 8.3}}}, {"quantity": "the fastest reaction's barrier from the bound molecule, in eV", "methods_and_checks": ["Plane-wave PAW DFT on slabs in the DFT code. Learned potentials proposed the structures, r²SCAN+rVV10 converged them, and any other method is a single point on those. Energies have no zero-point terms. The fastest of the searched reactions is taken for each member, by transition-state theory at 250 °C and 10 Pa, so its sort can change along the series. No rate can exceed the gas's collisions with a site. A star marks what is bound to the surface, and an amorphous face is one small patch, whose sites may not be typical. A product can fall back until its by-product leaves, or until a further step uses it up, which is assumed to take a second. An H atom that splits off an arriving molecule on a metal is assumed not to return. This method's transition states missed our check against measurements: r²SCAN+rVV10 put 18 of 19, mostly of small molecules on silicon and metals, lower against the gas than experiments do, and was off by 0.38 eV on average (76% of their mean size, or 3.7 decades in a rate at 250 °C), and rev-vdW-DF2 by 0.30 eV (59%). A second check judged r²SCAN+rVV10's mean errors by pass marks that we fixed beforehand. Its measurements are mostly of small molecules, and its desorptions mostly of weakly bound ones, near 200 K. The 55 free-energy barriers to desorption from metals were 22% off, mostly too high, which passes, but is no better than guessing one value for all (rev-vdW-DF2 was 30% off, mostly too low, and misses). Without Au and Ag r²SCAN+rVV10's error is 32%, which would miss. The 31 on bare oxides and graphite were 18% off, which passes (rev-vdW-DF2 was 29% off, and misses). The 20 prefactors of desorption were 1.5 decades off, mostly too high, which only just passes, but is no better than guessing one value for all. The 16 free-energy barriers to a first reaction on metals were 26% off, mostly too low, which misses (rev-vdW-DF2 was 26% off, mostly too low, and misses). The 14 free-energy barriers to a layer's decomposition on metals were 51% off, mostly too high, which misses, and is no better than guessing one value for all (rev-vdW-DF2 was 50% off, and misses). The worst was four times too high, in a perfect layer that left its fragments no free site, and 3 more layers gave no value. The 10 chances that a precursor reacts at a collision were 4.2 decades off, too high in 8, which misses, and is no better than guessing one value for all (rev-vdW-DF2 was 4.0 decades off, too high in 8, and misses). About half of those references are our estimates from the dose that saturates a face, whereas the calculation is for its best site. The 12 chances that H₂ or CH₄ reacts at a collision with a metal were 1.6 decades off, too high in 12, which passes (rev-vdW-DF2 was 1.0 decades off, too high in 10, and passes). The 43 full layers' densities were 27% off, which misses. On metals the outcome was right for 42 of 43 molecules that react on heating, and 18 of 27 that leave whole, which misses. Another 5 of its slowest cases hadn't ended. No rate was checked for a precursor of Mo, Ru or Hf, on a native oxide, or for any precursor on a layer. These are calculated steps on ideal slabs, and no forecast of whether or where a film grows, even where the methods agree. A rule that we built on such steps called 22 of 50 published cases of selective deposition rightly (44%), where always saying “no selectivity” gets 25."], "members": [{"member": "amorphous Al₂O₃ with 7.2 OH per nm²", "note": "OH* + iPrOH → OiPr* + H₂O. Another reaction is quicker, but mostly turns back (iPrOH → OiPr* + H*, by O–H scission).", "r²SCAN+rVV10": 1.0, "rev-vdW-DF2": 0.97, "optB88-vdW": 0.97, "HSE06-D3(BJ)": 1.02, "ωB97M-V": 1.1}, {"member": "amorphous HfO₂ with 6.7 OH per nm²", "note": "OH* + iPrOH → OiPr* + H₂O. In r²SCAN+rVV10 its products lie 0.59 eV above that top, which can matter more to its rate.", "r²SCAN+rVV10": 0.56, "rev-vdW-DF2": 0.5, "optB88-vdW": 0.57, "HSE06-D3(BJ)": 0.61, "ωB97M-V": 0.72}, {"member": "amorphous SiO₂ with 4.1 OH per nm²", "note": "OH* + iPrOH → OiPr* + H₂O. Another reaction is quicker, but mostly turns back (iPrOH → OiPr* + H*, by O–H scission, opening one of the face's Si–O bonds).", "r²SCAN+rVV10": 1.44, "rev-vdW-DF2": 1.44, "optB88-vdW": 1.55, "HSE06-D3(BJ)": 1.63, "ωB97M-V": 1.59}, {"member": "amorphous Si₃N₄ with 4.3 NH₂ and 4.3 NH per nm²", "note": "iPrOH → OiPr* + H*, by O–H scission, opening one of the face's Si–N bonds.", "r²SCAN+rVV10": 1.32, "rev-vdW-DF2": 1.27, "optB88-vdW": 1.28, "HSE06-D3(BJ)": 1.4, "ωB97M-V": 1.37}, {"member": "bare Cu(111)", "note": "iPrOH → OiPr* + H*, by O–H scission.", "r²SCAN+rVV10": 1.05, "rev-vdW-DF2": 1.11, "optB88-vdW": 1.15}, {"member": "bare Mo(110)", "note": "iPrOH → OiPr* + H*, by O–H scission.", "r²SCAN+rVV10": 0.3, "rev-vdW-DF2": 0.28, "optB88-vdW": 0.31}, {"member": "bare Ru(0001)", "note": "iPrOH → OiPr* + H*, by O–H scission.", "r²SCAN+rVV10": 0.75, "rev-vdW-DF2": 0.7, "optB88-vdW": 0.76}, {"member": "bare TiN(100)", "note": "iPrOH → OiPr* + H*, by O–H scission, with the H going to the face's N.", "r²SCAN+rVV10": 0.36, "rev-vdW-DF2": 0.38, "optB88-vdW": 0.41}, {"member": "bare W(110)", "note": "iPrOH → OiPr* + H*, by O–H scission.", "r²SCAN+rVV10": 0.28, "rev-vdW-DF2": 0.3, "optB88-vdW": 0.35}, {"member": "methylated amorphous SiO₂ (a model of SiOCH), with 2.8 Si–CH₃ and 1.4 OH per nm²", "note": "OH* + iPrOH → OiPr* + H₂O.", "r²SCAN+rVV10": 1.34, "rev-vdW-DF2": 1.33, "optB88-vdW": 1.35, "HSE06-D3(BJ)": 1.42, "ωB97M-V": 1.4}], "agreement": {"margin": 0.03, "all methods": {"on_each_member's_sign": {"agree": 10, "disagree": 0}, "on_each_pair's_order": {"agree": 43, "disagree": 0, "too_close_to_tell": 2}}, "rev-vdW-DF2 against r²SCAN+rVV10": {"on_each_member's_sign": {"agree": 10, "disagree": 0}, "on_each_pair's_order": {"agree": 43, "disagree": 0, "too_close_to_tell": 2}, "mean_difference": -0.012, "mean_absolute_difference_as_percent_of_the_mean_size": 3.8, "mean_absolute_difference_in_changes_between_members_as_percent_of_their_mean_size": 8.3}, "optB88-vdW against r²SCAN+rVV10": {"on_each_member's_sign": {"agree": 10, "disagree": 0}, "on_each_pair's_order": {"agree": 43, "disagree": 0, "too_close_to_tell": 2}, "mean_difference": 0.03, "mean_absolute_difference_as_percent_of_the_mean_size": 5.2, "mean_absolute_difference_in_changes_between_members_as_percent_of_their_mean_size": 11.1}, "HSE06-D3(BJ) against r²SCAN+rVV10": {"on_each_member's_sign": {"agree": 5, "disagree": 0}, "on_each_pair's_order": {"agree": 9, "disagree": 0, "too_close_to_tell": 1}, "mean_difference": 0.084, "mean_absolute_difference_as_percent_of_the_mean_size": 7.4, "mean_absolute_difference_in_changes_between_members_as_percent_of_their_mean_size": 17.6}, "ωB97M-V against r²SCAN+rVV10": {"on_each_member's_sign": {"agree": 5, "disagree": 0}, "on_each_pair's_order": {"agree": 9, "disagree": 0, "too_close_to_tell": 1}, "mean_difference": 0.104, "mean_absolute_difference_as_percent_of_the_mean_size": 9.2, "mean_absolute_difference_in_changes_between_members_as_percent_of_their_mean_size": 14.8}}}, {"quantity": "the fastest reaction's effective free-energy barrier G at 250 °C and 10 Pa, in eV, such that its rate for a site is (kT/h) exp(−G/kT)", "methods_and_checks": ["Plane-wave PAW DFT on slabs in the DFT code. Learned potentials proposed the structures, r²SCAN+rVV10 converged them, and any other method is a single point on those. Energies have no zero-point terms. The fastest of the searched reactions is taken for each member, by transition-state theory at 250 °C and 10 Pa, so its sort can change along the series. No rate can exceed the gas's collisions with a site. A star marks what is bound to the surface, and an amorphous face is one small patch, whose sites may not be typical. A product can fall back until its by-product leaves, or until a further step uses it up, which is assumed to take a second. An H atom that splits off an arriving molecule on a metal is assumed not to return. This method's transition states missed our check against measurements: r²SCAN+rVV10 put 18 of 19, mostly of small molecules on silicon and metals, lower against the gas than experiments do, and was off by 0.38 eV on average (76% of their mean size, or 3.7 decades in a rate at 250 °C), and rev-vdW-DF2 by 0.30 eV (59%). A second check judged r²SCAN+rVV10's mean errors by pass marks that we fixed beforehand. Its measurements are mostly of small molecules, and its desorptions mostly of weakly bound ones, near 200 K. The 55 free-energy barriers to desorption from metals were 22% off, mostly too high, which passes, but is no better than guessing one value for all (rev-vdW-DF2 was 30% off, mostly too low, and misses). Without Au and Ag r²SCAN+rVV10's error is 32%, which would miss. The 31 on bare oxides and graphite were 18% off, which passes (rev-vdW-DF2 was 29% off, and misses). The 20 prefactors of desorption were 1.5 decades off, mostly too high, which only just passes, but is no better than guessing one value for all. The 16 free-energy barriers to a first reaction on metals were 26% off, mostly too low, which misses (rev-vdW-DF2 was 26% off, mostly too low, and misses). The 14 free-energy barriers to a layer's decomposition on metals were 51% off, mostly too high, which misses, and is no better than guessing one value for all (rev-vdW-DF2 was 50% off, and misses). The worst was four times too high, in a perfect layer that left its fragments no free site, and 3 more layers gave no value. The 10 chances that a precursor reacts at a collision were 4.2 decades off, too high in 8, which misses, and is no better than guessing one value for all (rev-vdW-DF2 was 4.0 decades off, too high in 8, and misses). About half of those references are our estimates from the dose that saturates a face, whereas the calculation is for its best site. The 12 chances that H₂ or CH₄ reacts at a collision with a metal were 1.6 decades off, too high in 12, which passes (rev-vdW-DF2 was 1.0 decades off, too high in 10, and passes). The 43 full layers' densities were 27% off, which misses. On metals the outcome was right for 42 of 43 molecules that react on heating, and 18 of 27 that leave whole, which misses. Another 5 of its slowest cases hadn't ended. No rate was checked for a precursor of Mo, Ru or Hf, on a native oxide, or for any precursor on a layer. These are calculated steps on ideal slabs, and no forecast of whether or where a film grows, even where the methods agree. A rule that we built on such steps called 22 of 50 published cases of selective deposition rightly (44%), where always saying “no selectivity” gets 25."], "members": [{"member": "amorphous Al₂O₃ with 7.2 OH per nm²", "note": "OH* + iPrOH → OiPr* + H₂O. Another reaction is quicker, but mostly turns back (iPrOH → OiPr* + H*, by O–H scission). In r²SCAN+rVV10 that rate is 10^1.6 s⁻¹.", "rev-vdW-DF2": 1.28, "optB88-vdW": 1.14, "HSE06-D3(BJ)": 1.25, "ωB97M-V": 1.26}, {"member": "amorphous HfO₂ with 6.7 OH per nm²", "note": "OH* + iPrOH → OiPr* + H₂O. In r²SCAN+rVV10 its products lie 0.59 eV above that top, which can matter more to its rate. In r²SCAN+rVV10 that rate is 10^4.1 s⁻¹.", "rev-vdW-DF2": 0.97, "optB88-vdW": 0.92, "HSE06-D3(BJ)": 0.9, "ωB97M-V": 0.94}, {"member": "amorphous SiO₂ with 4.1 OH per nm²", "note": "OH* + iPrOH → OiPr* + H₂O. Another reaction is quicker, but mostly turns back (iPrOH → OiPr* + H*, by O–H scission, opening one of the face's Si–O bonds). In r²SCAN+rVV10 that rate is 10^-4.1 s⁻¹.", "r²SCAN+rVV10": 1.78, "rev-vdW-DF2": 1.83, "optB88-vdW": 1.76, "HSE06-D3(BJ)": 1.96, "ωB97M-V": 1.96}, {"member": "amorphous Si₃N₄ with 4.3 NH₂ and 4.3 NH per nm²", "note": "iPrOH → OiPr* + H*, by O–H scission, opening one of the face's Si–N bonds. In r²SCAN+rVV10 that rate is 10^-5.3 s⁻¹.", "r²SCAN+rVV10": 1.9, "rev-vdW-DF2": 1.92, "optB88-vdW": 1.82, "HSE06-D3(BJ)": 1.97, "ωB97M-V": 1.98}, {"member": "bare Cu(111)", "note": "iPrOH → OiPr* + H*, by O–H scission. In r²SCAN+rVV10 that rate is 10^-1.4 s⁻¹. By r²SCAN+rVV10 at 250 °C its H could return within a second, so its rate holds only if that H is carried off.", "r²SCAN+rVV10": 1.49, "rev-vdW-DF2": 1.74, "optB88-vdW": 1.7}, {"member": "bare Mo(110)", "note": "iPrOH → OiPr* + H*, by O–H scission. In r²SCAN+rVV10 that rate is 10^4.5 s⁻¹.", "r²SCAN+rVV10": 0.89, "rev-vdW-DF2": 0.89, "optB88-vdW": 0.89}, {"member": "bare Ru(0001)", "note": "iPrOH → OiPr* + H*, by O–H scission. In r²SCAN+rVV10 that rate is 10^4.4 s⁻¹.", "r²SCAN+rVV10": 0.89, "rev-vdW-DF2": 0.96, "optB88-vdW": 0.97}, {"member": "bare TiN(100)", "note": "iPrOH → OiPr* + H*, by O–H scission, with the H going to the face's N. No value is given, since a reaction is crossed far faster than any lasts, so that the rate would rest on what happens next."}, {"member": "bare W(110)", "note": "iPrOH → OiPr* + H*, by O–H scission. In r²SCAN+rVV10 that rate is 10^4.5 s⁻¹.", "r²SCAN+rVV10": 0.89, "rev-vdW-DF2": 0.89, "optB88-vdW": 0.89}, {"member": "methylated amorphous SiO₂ (a model of SiOCH), with 2.8 Si–CH₃ and 1.4 OH per nm²", "note": "OH* + iPrOH → OiPr* + H₂O. In r²SCAN+rVV10 that rate is 10^-6.1 s⁻¹.", "r²SCAN+rVV10": 1.99, "rev-vdW-DF2": 2.03, "optB88-vdW": 1.89, "HSE06-D3(BJ)": 2.07, "ωB97M-V": 2.04}]}]}